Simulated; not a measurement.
{"formula": "GdScO3", "space_group": "R-3", "property": "magnetic ground state among collinear orders", "method": {"name": "r²SCAN", "program": "dft", "known_error": "On compounds whose moments are Gd's in our tests, it told rightly whether a magnet has a net moment or is an antiferromagnet in 74 of 88, and gave a net moment to 14 of the 68 antiferromagnets. Its competing phases and elements may have used one too. Put on one zero, their energies agreed within 0.13 meV per atom in nine of ten, but about one magnetic run in fifty ended in another state."}, "notes": ["The moments are spins alone, and a site's is that within a sphere whose radius is about 0.4 of its atom's shortest bond.", "The gap in r²SCAN is typically 20 to 30% too narrow, by our tests."], "caution": "Some of these results are doubtful; see the notes after them.", "values": {"magnetic_order": "antiferromagnetic", "kind_of_order_is_decided_in_this_method": true, "net_moment_μB_per_formula_unit": 0.0, "site_moments_μB": {"Gd": [6.83, -6.83]}, "list_of_orders": [{"order": "the ground state's order (spins opposed in all of the Gd–Gd pairs at 3.36 Å and all at 4.02 Å)", "energy_meV_per_magnetic_atom": -1.8}, {"order": "spins opposed in all of the Gd–Gd pairs at 3.36 Å and none at 4.02 Å", "energy_meV_per_magnetic_atom": -1.6}, {"order": "spins opposed in 2/3 of the Gd–Gd pairs at 3.36 Å and all at 4.02 Å", "energy_meV_per_magnetic_atom": -1.2}, {"order": "spins opposed in 2/3 of the Gd–Gd pairs at 3.36 Å and none at 4.02 Å", "energy_meV_per_magnetic_atom": -1.1}, {"order": "parallel spins", "energy_meV_per_magnetic_atom": 0}]}, "structure": {"cell": {"a": 5.583, "c": 14.856}, "sites": [["Gd", "6c", 0, 0, 0.1352], ["Sc", "6c", 0, 0, 0.3509], ["O", "18f", 0.0266, 0.3072, 0.2539]], "relaxed_in": "r²SCAN", "starting_structure": "a calculated one from the Open Quantum Materials Database"}, "ground_state": {"method": "r²SCAN", "program": "dft", "energy_above_hull_meV_per_atom": 73}, "notes_on_the_results": {"notes": ["By their coarse meshes of k-points, the list's energies can be several meV off.", "The crystal lies 73 meV per atom above another structure of this formula, a measured one (COD 1539552) in space group Pnma.", "Spins are opposed in all of the Gd–Gd pairs at 3.36 Å and in all at 4.02 Å. The spins form alternating (012) layers, 1.9 to 2.2 Å apart.", "This is the lowest state found from eight collinear starts. The list's distances and energies, per Gd, are from rougher runs with fewer k-points, on the structure relaxed from parallel spins. With the full k-points, and relaxed only where that promised a gain, this state lies 1.8 meV per Gd below parallel spins. Relaxing this order promised next to no gain, so its structure is the one to which the parallel start relaxed. The list leaves out further states, from −0.6 up."]}}